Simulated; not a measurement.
{"formula": "CuAu14Sb", "space_group": "Amm2", "property": "Mössbauer parameters", "of": {"nucleus": "121Sb"}, "method": {"name": "r²SCAN", "program": "dft", "known_error": "In our tests its isomer shifts missed 16 measured ones by 0.5 mm/s on average, and its quadrupole couplings missed 83 measured ones of various elements, three of them Sb's, by 10% in the median."}, "notes": ["The parameters are for atoms at rest. Velocities are for the γ ray of 37.13 keV. The coupling is eQVzz, for the ground level's tabulated quadrupole moment Q of −543 mb (Stone, IAEA, INDC(NDS)-0833, 2021).", "The isomer shift is against InSb, from the density at the nucleus by a straight line that is fitted to the measured shifts of 16 sites. In our tests that line put InSb itself at +0.47 mm/s, and not at zero. How well it ranks similar crystals hasn't been tested.", "Spin–orbit coupling is left out, which can move the gradients at and beside Au and Sb. In our tests it moved some heavy elements' by next to nothing, and Bi's in Bi₂Se₃ by over half."], "values": {"sites": {"Sb": {"isomer_shift_mm_per_s": -2.43, "quadrupole_coupling_mm_per_s": 3.26, "Vzz_1e21_V_per_m2": -7.43, "asymmetry": 0.29, "Vzz_axis": "along b (towards a neighbouring Cu)"}}}, "structure": {"cell": {"a": 9.577, "b": 5.827, "c": 10.111}, "sites": [["Cu", "2a", 0, 0, 0], ["Au", "2b", 0.5, 0, 0.162], ["Au", "2b", 0.5, 0, 0.6644], ["Au", "4c", 0.2421, 0, 0.834], ["Au", "4c", 0.2571, 0, 0.3299], ["Au", "4d", 0, 0.2464, 0.2507], ["Au", "4e", 0.5, 0.2472, 0.914], ["Au", "8f", 0.2475, 0.2456, 0.0809], ["Sb", "2a", 0, 0, 0.5009]], "relaxed_in": "r²SCAN", "starting_structure": "a calculated one from the Alexandria database"}, "ground_state": {"method": "r²SCAN", "program": "dft", "energy_above_hull_meV_per_atom": 51, "magnetic_order": "none"}, "notes_on_the_results": {"notes": ["By Löwdin's projections, Sb's valence shell holds 1.84 s and 3.55 p electrons, of which the p orbital along the axis of Vzz holds 1.23 electrons, and the two across it 1.16 each on average. These counts move charge from anions to cations, so they compare only between sites with like neighbours, and to about 0.03 electron. In our tests an imbalance of under 0.2 electron followed the gradient poorly. In a few test crystals an s electron was worth about −19 mm/s of shift, and a p electron +1."]}, "run_times": {"this_property": ["r²SCAN single point with electric field gradients, 2 runs (16 atoms): 35 s (320 k-points) and 1.7 min (847 k-points) on 16 vCPUs (Intel Xeon).", "r²SCAN single point (16 atoms, 768 k-points): 2.4 min on 16 vCPUs (Intel Xeon).", "Together these used 74 vCPU-minutes."]}}